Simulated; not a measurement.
{"subject": "A step of wet etching: the Ge–Si bond of GeH₂(SiH₃)–SiH₃, attacked in water by HF, with 6 further water molecules", "context": "The cluster is a free molecule that stands for one site of SiGe, with no lattice to hold it. The etchant is met in dilute HF. Clusters and etchants are crossed systematically, so this needn't be a workable etch, and one step's rate isn't a film's etch rate.", "cluster_smiles": "[SiH3][GeH2:1][SiH3:2]", "etchant_smiles": "[FH:3]", "numbered_atoms": "1 is the centre, 2 leaves it, and 3 or an atom like it attacks. Protons on N, O, S and halogens are free to move, so the names are of the starting forms.", "total_charge": 0, "method": {"search": "A learned potential (OrbMol-v2), with a correction for the solvent that we fitted to DFT, searched at random for the complexes, intermediates and saddles, with protons passing directly or by way of the other molecules. It kept only paths on which the named etchant breaks the named bond, though a water may bind the centre too, and which leave the cluster's other bonds whole. So an attack by another of the molecules, on another bond or on a capping group may be faster. Most of that search ran on a quicker network that we taught to copy the potential, which then refined the lowest. All structures are closed shells, so no path by way of radicals, or of the solid's own electrons and holes, was searched.", "structures_and_vibrations": "B3LYP-D4 in PySCF, in a C-PCM continuum of water with SMD's radii (but at least 2 Å for metals), then converged the lowest candidates, followed each saddle downhill to both its ends by relaxations in short steps, and gave the vibrations, by differences of its forces. Its basis is def2-SVP on H to F, and def2-TZVP on heavier atoms without the main groups' f functions, with diffuse functions on N, chalcogens and halogens. Every structure, vibration and energy here is from DFT or beyond. ", "energies": "Final energies are single points by PySCF, in the def2-TZVPD basis with density fitting, in SMD's continuum of water at 25 °C, with SMD18's radii for Br and I and at least 2 Å for each metal. Elements past Kr have def2's scalar-relativistic core potentials, and there is no other relativity, no spin–orbit coupling and no counterpoise correction. The second continuum is C-PCM, with 1.2 times the van der Waals radii (1.32 Å for H, and at least 2.4 Å for metals) and no surface tensions. The values in a vacuum are on the same structures. There most ions with two or more negative charges don't bind their last electrons, which only the basis holds in. CCSD(T) is a composite estimate of its basis limit in a vacuum, with ωB97M-V's solvation energy added: Hartree–Fock in quadruple zeta, MP2's correlation extrapolated from triple and quadruple zeta (both by PySCF), and Psi4's DLPNO-CCSD(T) less its local MP2 in triple zeta, with its normal cut-offs, but for a tight one on pairs and looser ones on triples. The bases are jun-cc-pV(n+d)Z for H, B to F and Al to Cl, cc-pwCVnZ for the d block, and aug-cc-pwCVnZ less its highest diffuse shell for the heavier p block, with core potentials from Cu on. The d block's outer cores and the heavier p block's d shells are correlated, and other cores are frozen. On 14 small reactions of ours, the local approximation was 0.014 eV (0.6% of their mean size) from canonical CCSD(T) on average, and at most 0.04 eV (3%), and bound every complex a little too weakly.", "charges_and_bond_orders": "Charges, Wiberg's bond orders (both in intrinsic atomic orbitals) and frontier levels are ωB97M-V's in SMD. Atoms are numbered by their lines in that point's own structure, and angles are in degrees.", "free_energies": "A free energy adds to each method's energy the zero-point and thermal terms of a rigid rotor and harmonic oscillator, with Grimme's free-rotor entropy for soft modes, at 1 mol/L. Each state is the lowest arrangement that was found for it, with no symmetry number or entropy of conformers, so values are for one bond. Changes of conformer and of hydrogen bonds, the moves of protons away from an intermediate's centre or within the reactants' and products' complexes, and a metal's uptake of water are all taken to be fast.", "barriers_and_rates": "The barrier is the largest rise in free energy along the path, from the separate reactants, their complex, or any intermediate that is reached before that rise's top. B3LYP-D4, with estimated thermal terms, judges which minima off the path are so reached. But where such a minimum seemed deep enough to raise the barrier, and its way in lay within about 30 kJ/mol of that top, ωB97M-V at 25 °C settles it for all methods. Every method's barrier is along the path that is lowest by ωB97M-V, which needn't be its own lowest. Rates are Eyring's, with no tunnelling or recrossing. The continuum is that of pure water at 25 °C at every temperature, which is a rough stand-in for a hot or concentrated bath, and its own entropy is counted in the energy. Bringing molecules together costs a gas's entropy here, so a barrier from the separate reactants probably grows too fast with temperature, by roughly 15 kJ/mol in 100 K, and these rates give no reliable activation energy."}, "known_errors": "These calculations missed their check against measurements, in every method. On 31 measured rates of molecules in water, ωB97M-V's barriers are 13 kJ/mol (17%) off on average, which is over a hundredfold in rate. It orders 49 of 53 clearly different pairs of molecules' rates rightly, but its differences are about as far off as the measured ones are large. Against 19 etch rates of Si, Ge and their compounds, each taken as one site's barrier, it's 27 kJ/mol (30%) off, and orders only 16 of 21 clear pairs rightly, so it doesn't predict selectivities. Its 22 activation energies are 30 kJ/mol (51%) too low on average. No molecule tested an oxidation, fluoride's attack on Si, or any bond of Si or Ge but Si–O, and nothing tested HfO₂, ZrO₂, a low-k film or any III–V compound but AlN. For bonds of Ge, ωB97M-V rightly makes SiGe slower than Si in TMAH, but with a barrier 40 kJ/mol (46%) too high. That of Ge in H₂O₂ is 57 (83%) too high, which wrongly makes it slower than Si there, though it really etches far faster. In our own tests, three new searches in place of the one, with an earlier and less thorough way of following them up, moved 102 barriers by 4 kJ/mol (6%) on average, 13 of them by over 10, and by at most 26. Converging and vibrating the structures again in a triple-zeta basis on every atom moved 21 smaller cases' barriers by 1.2 kJ/mol (1.4%) on average, and by at most 4. The forces leave out the grid's response. Adding it, on a finer grid, moved 34 structures' free energies by 0.3 kJ/mol on average (0.4% of a typical barrier), and by at most 3.", "separate_reactants": {"about": "The zero of every level is the cluster alone at 1 mol/L, and the etchant together with its waters at 1 mol/L, each in the continuum.", "cluster": {"centre": "Ge2", "centre's_charge": 0.05, "centre's_neighbours": [{"atoms": "Ge2–Si3", "group": "SiH₃, which leaves", "length_ang": 2.391, "bond_order": 1.0, "charge": 0.44}, {"atoms": "Ge2–Si1", "group": "SiH₃", "length_ang": 2.391, "bond_order": 1.0, "charge": 0.44, "angle_from_the_leaving_atom": 111}, {"atoms": "Ge2–H7", "group": "H", "length_ang": 1.545, "bond_order": 0.97, "charge": -0.07, "angle_from_the_leaving_atom": 109}, {"atoms": "Ge2–H8", "group": "H", "length_ang": 1.545, "bond_order": 0.97, "charge": -0.07, "angle_from_the_leaving_atom": 109}], "highest_filled_eV": -9.633, "lowest_empty_eV": 1.108}, "etchant_with_its_waters": {"molecules": "HF + 6 H₂O", "highest_filled_eV": -11.589}}, "mechanism": "direct: no adduct of the new group was found to lie on the path", "lowest_path_found": [{"point": "the reactants' complex", "molecules": "GeSi₂H₈ + HF + 6 H₂O", "free_energy_at_25_C_kJ_per_mol": {"ωB97M-V": 24.1, "PBE0-D3(BJ)": 27.7, "r²SCAN-D4": 25.9, "LC-ωPBE-D3(BJ)": 24.6, "ωB97M-V in C-PCM": 32.9}, "energy_without_thermal_terms_by_ωB97M-V_kJ_per_mol": -27.3, "centre": "Ge2", "centre's_charge": 0.04, "centre's_neighbours": [{"atoms": "Ge2–Si3", "group": "SiH₃, which leaves", "length_ang": 2.389, "bond_order": 1.0, "charge": 0.44}, {"atoms": "Ge2–Si1", "group": "SiH₃", "length_ang": 2.39, "bond_order": 1.0, "charge": 0.43, "angle_from_the_leaving_atom": 112}, {"atoms": "Ge2–H14", "group": "H", "length_ang": 1.535, "bond_order": 0.97, "charge": -0.07, "angle_from_the_leaving_atom": 110}, {"atoms": "Ge2–H15", "group": "H", "length_ang": 1.546, "bond_order": 0.97, "charge": -0.07, "angle_from_the_leaving_atom": 109}]}, {"point": "saddle 1", "what": "Between the two ends of its descents, Ge2–F4 forms, Ge2–Si3 breaks and H23 moves from O6 to Si3.", "unstable_mode_per_cm": "934i", "that_mode_mostly_changes": ["O6–H23", "Si3–H23"], "free_energy_at_25_C_kJ_per_mol": {"ωB97M-V": 169.4, "PBE0-D3(BJ)": 170.9, "r²SCAN-D4": 165.3, "LC-ωPBE-D3(BJ)": 179.2, "ωB97M-V in C-PCM": 178.3}, "energy_without_thermal_terms_by_ωB97M-V_kJ_per_mol": 124.6, "centre": "Ge2", "centre's_charge": 0.63, "centre's_neighbours": [{"atoms": "Ge2–Si3", "group": "SiH₃, which leaves", "length_ang": 3.243, "bond_order": 0.16, "charge": -0.03}, {"atoms": "Ge2–Si1", "group": "SiH₃", "length_ang": 2.39, "bond_order": 0.97, "charge": 0.43, "angle_from_the_leaving_atom": 84}, {"atoms": "Ge2–F4", "group": "F", "length_ang": 1.879, "bond_order": 0.49, "charge": -0.6, "hydrogen_bonds_accepted": 1, "angle_from_the_leaving_atom": 163}, {"atoms": "Ge2–H14", "group": "H", "length_ang": 1.528, "bond_order": 0.94, "charge": -0.09, "angle_from_the_leaving_atom": 94}, {"atoms": "Ge2–H15", "group": "H", "length_ang": 1.536, "bond_order": 0.93, "charge": -0.08, "angle_from_the_leaving_atom": 67}], "other_changing_bonds": [{"atoms": "Si3–H23", "length_ang": 1.934, "bond_order": 0.44}, {"atoms": "O6–H23", "length_ang": 1.174, "bond_order": 0.46}]}, {"point": "the products' complex", "molecules": "GeSiH₇OF + SiH₄ + 5 H₂O", "free_energy_at_25_C_kJ_per_mol": {"ωB97M-V": 21.7, "PBE0-D3(BJ)": 53.2, "r²SCAN-D4": 38.8, "LC-ωPBE-D3(BJ)": 37.2, "ωB97M-V in C-PCM": 26.7}, "energy_without_thermal_terms_by_ωB97M-V_kJ_per_mol": -28.7, "centre": "Ge2", "centre's_charge": 0.66, "centre's_neighbours": [{"atoms": "Ge2–Si3", "group": "SiH₄, which leaves", "length_ang": 4.274, "bond_order": 0, "charge": 0.58}, {"atoms": "Ge2–Si1", "group": "SiH₃", "length_ang": 2.388, "bond_order": 0.98, "charge": 0.42}, {"atoms": "Ge2–F4", "group": "F", "length_ang": 1.914, "bond_order": 0.44, "charge": -0.62, "hydrogen_bonds_accepted": 1}, {"atoms": "Ge2–O10", "group": "OH₂", "length_ang": 2.375, "bond_order": 0.23, "charge": -0.76, "hydrogen_bonds_accepted": 0}, {"atoms": "Ge2–H14", "group": "H", "length_ang": 1.533, "bond_order": 0.95, "charge": -0.09}, {"atoms": "Ge2–H15", "group": "H", "length_ang": 1.531, "bond_order": 0.94, "charge": -0.09}]}], "barrier": {"at_25_C_kJ_per_mol": {"ωB97M-V": 169.4, "PBE0-D3(BJ)": 170.9, "r²SCAN-D4": 165.3, "LC-ωPBE-D3(BJ)": 179.2, "ωB97M-V in C-PCM": 178.3}, "range_over_the_methods_kJ_per_mol": 13.9, "that_range_as_percent_of_ωB97M-V's_barrier": 8, "by_ωB97M-V_it_runs": "from the separate reactants to saddle 1", "its_parts_by_ωB97M-V_kJ_per_mol": {"energy_in_a_vacuum": 141.8, "the_continuum": -17.2, "zero_point_energy": -4.8, "thermal_enthalpy": 3.1, "minus_T_times_entropy": 46.6}, "the_same_rise_by_the_structures'_B3LYP-D4_kJ_per_mol": 178.2}, "rates": [{"celsius": 25, "barrier_by_ωB97M-V_kJ_per_mol": 169.4, "log10_of_the_rate_per_second_with_1_mol_per_L_of_etchant": {"ωB97M-V": -16.9, "PBE0-D3(BJ)": -17.1, "r²SCAN-D4": -16.2, "LC-ωPBE-D3(BJ)": -18.6, "ωB97M-V in C-PCM": -18.4}, "log10_of_the_dilute_rate_constant_from_the_separate_reactants_by_ωB97M-V_L_per_mol_s": -16.9}, {"celsius": 80, "barrier_by_ωB97M-V_kJ_per_mol": 178.6, "log10_of_the_rate_per_second_with_1_mol_per_L_of_etchant": {"ωB97M-V": -13.5, "PBE0-D3(BJ)": -13.8, "r²SCAN-D4": -12.9, "LC-ωPBE-D3(BJ)": -15.0, "ωB97M-V in C-PCM": -14.9}}], "net_reaction": {"about": "That bond's reaction with the neutral reagent, between separate molecules in the continuum with no explicit water, each at 1 mol/L but for water, which is pure. Against eight measured equilibria, ωB97M-V's net reactions are 28 kJ/mol (109%) too favourable for the four in which HF replaces a borate's OH, and 6 (47%) off on average for the rest. Against the NBS tables (Wagman et al., J. Phys. Chem. Ref. Data 11, Suppl. 2, 1982), ωB97M-V in SMD hydrates a lone HF 14 kJ/mol (43%) too weakly, and a water 4 kJ/mol (16%) too strongly, which by itself makes the side with HF too high.", "smiles": "F + [SiH3][GeH2][SiH3] >> [F][GeH2][SiH3] + [SiH4]", "free_energy_at_25_C_kJ_per_mol": {"ωB97M-V": -35.2, "PBE0-D3(BJ)": -17.0, "r²SCAN-D4": -30.0, "LC-ωPBE-D3(BJ)": -25.3, "CCSD(T)": -23.0, "ωB97M-V in C-PCM": -32.1}, "energy_without_thermal_terms_by_ωB97M-V_kJ_per_mol": -26.7}, "other_saddles_or_held_points": {"about": "These are the structures' own B3LYP-D4 energies, with no thermal terms, above the reactants' complex. None is on the paths above.", "list": [{"between": ["the reactants' complex", "an intermediate with the bond broken and a new group on the centre"], "is_a_saddle": false, "energy_kJ_per_mol": 162.4, "changing_bonds_ang": ["Ge–Si 4.31"]}, {"between": ["the products' complex", "an intermediate with the bond broken and a new group on the centre"], "is_a_saddle": true, "energy_kJ_per_mol": 165.0, "changing_bonds_ang": ["Si–H 1.91", "O–H 1.16", "O–H 1.27", "O–H 1.18"]}]}, "starts_in_the_search": 8915, "series": ["Ge–SiH₃, with H or SiH₃ on the centre, in which what changes is the number of SiH₃ groups on the centre", "Ge(SiH₃)–SiH₃, with H or OH on the centre, in which what changes is the number of OH groups on the centre", "Ge(SiH₃)–SiH₃, with H or F on the centre, in which what changes is the number of F groups on the centre", "MH₂ with two M′H₃ groups, one of which leaves, in which what changes is the elements M and M′", "GeH₂(SiH₃)–SiH₃ with each etchant"], "structures_ang": {"the separate cluster": ["Si -1.481 -1.152 -0.720", "Ge -0.502 0.791 0.270", "Si 1.864 0.550 0.514", "H -1.223 -2.344 0.131", "H -2.951 -0.991 -0.875", "H -0.888 -1.396 -2.061", "H -0.806 2.025 -0.609", "H -1.141 1.042 1.655", "H 2.465 1.764 1.126", "H 2.170 -0.618 1.382", "H 2.494 0.328 -0.813"], "the reactants' complex": ["Si 2.716 0.713 1.962", "Ge 1.656 0.591 -0.177", "Si 2.498 -1.232 -1.471", "F -0.713 -2.621 -0.836", "O 0.092 -2.361 1.735", "O -2.604 0.790 0.611", "O -2.129 -0.838 -1.504", "O -1.039 -0.046 2.650", "O -1.487 2.809 -0.936", "O -0.872 1.053 -2.957", "H 2.133 1.800 2.792", "H 4.171 0.977 1.803", "H 2.555 -0.574 2.690", "H 0.140 0.443 0.014", "H 1.903 1.912 -0.939", "H 3.912 -0.961 -1.849", "H 1.712 -1.422 -2.717", "H 2.467 -2.491 -0.684", "H -1.335 -1.810 -1.139", "H -0.152 -2.462 0.787", "H 1.060 -2.318 1.742", "H -3.516 0.889 0.925", "H -2.071 0.494 1.398", "H -2.356 -0.289 -0.707", "H -1.656 -0.206 -2.114", "H -1.518 -0.279 3.459", "H -0.615 -0.889 2.346", "H -1.882 2.150 -0.318", "H -0.667 3.093 -0.504", "H -1.346 1.315 -3.761", "H -1.056 1.772 -2.300"], "saddle 1": ["Si 1.748 -1.688 1.459", "Ge 1.696 0.368 0.243", "Si 0.882 1.637 3.115", "F 2.665 -0.168 -1.275", "O -1.090 -1.271 -2.310", "O -1.614 0.717 1.560", "O -1.393 1.439 -2.662", "O 1.455 -2.025 -2.815", "O -2.172 2.493 -0.289", "O -1.522 -1.603 0.358", "H 1.582 -2.804 0.494", "H 0.709 -1.763 2.508", "H 3.090 -1.796 2.087", "H 0.414 0.843 -0.440", "H 2.622 1.509 0.690", "H 1.384 3.046 2.926", "H 2.147 0.902 3.482", "H 0.197 1.728 4.459", "H 1.962 -1.382 -2.270", "H -0.171 -1.587 -2.528", "H -1.686 -1.793 -2.870", "H -1.820 1.406 0.846", "H -0.559 0.995 1.996", "H -2.044 1.567 -3.369", "H -1.293 0.458 -2.577", "H -1.390 -1.508 -0.620", "H 1.646 -2.890 -2.421", "H -1.634 3.289 -0.157", "H -1.889 2.130 -1.170", "H -1.558 -0.181 1.093", "H -2.366 -2.068 0.460"], "the products' complex": ["Si -0.381 -0.996 1.932", "Ge 0.178 0.801 0.461", "Si -2.754 2.283 3.194", "F -1.540 1.642 0.399", "O 3.691 1.354 -1.287", "O -2.997 -0.152 -0.993", "O -1.236 -2.228 -1.451", "O 2.540 -0.196 -3.235", "O 1.490 -2.062 -1.489", "O 2.305 -0.256 0.431", "H -1.854 -1.138 2.036", "H 0.175 -0.704 3.277", "H 0.204 -2.268 1.442", "H 0.941 2.008 1.018", "H 0.264 0.608 -1.055", "H -3.309 2.574 4.543", "H -1.397 1.712 3.363", "H -2.687 3.551 2.430", "H 2.112 -0.883 -2.669", "H -1.837 -1.460 -1.283", "H 4.652 1.238 -1.333", "H -2.550 0.575 -0.503", "H -3.287 0.247 -1.827", "H -3.644 1.313 2.517", "H -1.539 -2.918 -0.842", "H 3.331 0.850 -2.061", "H 1.806 0.251 -3.684", "H 1.798 -2.974 -1.600", "H 0.500 -2.112 -1.455", "H 2.893 0.348 -0.090", "H 2.134 -1.008 -0.185"]}, "run_times": ["search by a learned potential (OrbMol-v2) plus a model of solvation (31 atoms): 736 s on 32 vCPUs (AMD EPYC).", "convergence of saddles, with the descents to their ends, by B3LYP-D4 in C-PCM water, in PySCF, 3 runs (31 atoms): 758 to 1,224 s each on 8 vCPUs (AMD EPYC).", "relaxation of the lowest candidates by B3LYP-D4 in C-PCM water, in PySCF, 2 runs (31 atoms): 510 to 621 s each on 8 vCPUs (AMD EPYC).", "vibrations by B3LYP-D4 in C-PCM water, in PySCF, 3 runs (31 atoms): 705 to 1,449 s each on 32 vCPUs (AMD EPYC).", "def2-TZVPD single points in PySCF, in four functionals in SMD water, and in ωB97M-V also in C-PCM and a vacuum, 10 runs (2 to 31 atoms): 11 to 1,619 s each on 4 vCPUs (AMD EPYC, Intel Xeon).", "search by a learned potential (OrbMol-v2) plus a model of solvation, 2 runs (11 to 20 atoms): 19 to 680 s each on 16 vCPUs (AMD EPYC, Intel Xeon).", "relaxation of the lowest candidates by B3LYP-D4 in C-PCM water, in PySCF, 5 runs (2 to 20 atoms): 12 to 271 s each on 4 vCPUs (AMD EPYC, Intel Xeon).", "vibrations by B3LYP-D4 in C-PCM water, in PySCF, 4 runs (2 to 11 atoms): 7 to 152 s each on 4 vCPUs (AMD EPYC, Intel Xeon).", "vibrations by B3LYP-D4 in C-PCM water, in PySCF (20 atoms): 299 s on 16 vCPUs (Intel Xeon).", "search by a learned potential (OrbMol-v2) plus a model of solvation, 3 runs (2 to 8 atoms): 11 to 25 s each on 4 vCPUs (AMD EPYC)."]}